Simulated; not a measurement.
{"formula": "ScRh3", "space_group": "Pm-3m", "property": "phonon spectrum", "method": {"name": "harmonic phonons by finite displacements in r²SCAN", "program": "The DFT code for the forces and phonopy 4.13 for the interpolation, with our own scripts for the force constants and sums", "known_error": "In our tests on crystals that r²SCAN makes metals without moments, the entropy at 298 K was typically 2% from the measured one and at worst 13% too low (13 crystals), the highest optical frequency at Γ, without any longitudinal shift, typically 4% and at worst 14% (14), and the zone's boundary wasn't tested."}, "notes": ["The force constants are from frozen waves at 5 distinct wavevectors, on a superlattice that is at least 11 Å across.", "The electrons are smeared by 0.15 eV, which weakens any anomaly that comes from the Fermi surface.", "The sums over the modes are given whether or not the crystal survives to each temperature, and leave out anharmonicity, thermal expansion and the electrons' part.", "The k-points can move a metal's low modes far: in our tests a denser mesh raised one by half in one metal, and made a large imaginary one real in another.", "An instability that the Fermi surface causes between the calculated wavevectors could be missed, as could a weak one to a uniform strain.", "The Debye temperature is that of a Debye spectrum with the same mean frequency, and can lie far from the usual one, which rests on the sound waves.", "The dispersion's lines are in the reciprocal axes of the conventional cell, and run from Γ up to the wave that doubles the primitive cell. A point with * is interpolated, which is least sure for the lowest branches, and can make a real mode imaginary."], "values": {"has_imaginary_modes": false, "highest_frequency_cm-1": 246, "optical_frequencies_at_gamma_cm-1": [152, 152, 152, 163, 163, 163, 239, 239, 239], "frequencies_at_zone_boundary_cm-1": {"R": [99, 99, 106, 106, 106, 130, 130, 130, 239, 246, 246, 246], "M": [107, 107, 120, 121, 152, 155, 155, 166, 201, 214, 240, 240], "X": [109, 109, 121, 121, 159, 167, 172, 172, 173, 227, 227, 231]}, "dispersion_cm-1": {"(ζ, 0, 0)": {"ζ = 0": [0, 0, 0, 152, 152, 152, 163, 163, 163, 239, 239, 239], "ζ = 1/8*": [33, 33, 56, 153, 153, 155, 163, 163, 165, 238, 238, 239], "ζ = 1/4*": [64, 64, 106, 149, 149, 163, 164, 164, 169, 234, 234, 237], "ζ = 3/8*": [90, 90, 136, 136, 142, 168, 169, 169, 172, 230, 230, 234], "ζ = 1/2": [109, 109, 121, 121, 159, 167, 172, 172, 173, 227, 227, 231]}, "(ζ, ζ, 0)": {"ζ = 0": [0, 0, 0, 152, 152, 152, 163, 163, 163, 239, 239, 239], "ζ = 1/8*": [36, 48, 82, 149, 154, 160, 162, 163, 168, 236, 237, 240], "ζ = 1/4*": [66, 91, 136, 138, 157, 157, 158, 159, 189, 229, 230, 241], "ζ = 3/8*": [90, 123, 126, 128, 140, 156, 163, 167, 198, 220, 235, 240], "ζ = 1/2": [107, 107, 120, 121, 152, 155, 155, 166, 201, 214, 240, 240]}, "(ζ, ζ, ζ)": {"ζ = 0": [0, 0, 0, 152, 152, 152, 163, 163, 163, 239, 239, 239], "ζ = 1/8*": [48, 48, 101, 148, 148, 161, 165, 165, 172, 232, 239, 239], "ζ = 1/4": [85, 85, 132, 132, 151, 157, 159, 159, 206, 223, 240, 240], "ζ = 3/8*": [105, 105, 112, 112, 133, 136, 136, 137, 228, 240, 244, 244], "ζ = 1/2": [99, 99, 106, 106, 106, 130, 130, 130, 239, 246, 246, 246]}}, "density_of_states": {"bin_width_cm-1": 20, "percent_of_modes": [0, 0, 1, 2, 5, 12, 16, 18, 13, 3, 3, 20, 6]}, "mean_frequency_cm-1": 163, "mean_frequency_by_element_cm-1": {"Sc": 205, "Rh": 149}, "debye_temperature_of_the_mean_frequency_K": 313, "widest_gap_cm-1": 0, "zero_point_energy_meV_per_atom": 30.3, "vibrational_free_energy_meV_per_atom": {"50 K": 30, "100 K": 27, "200 K": 9, "298 K": -20, "600 K": -153, "1000 K": -388}, "vibrational_entropy_J_per_K_mol_atoms": {"50 K": 2.5, "100 K": 10.3, "200 K": 23.8, "298 K": 33.0, "600 K": 49.9, "1000 K": 62.5}, "isochoric_heat_capacity_J_per_K_mol_atoms": {"50 K": 6.5, "100 K": 16.1, "200 K": 22.1, "298 K": 23.6, "600 K": 24.6, "1000 K": 24.8}, "isochoric_specific_heat_at_298_K_J_per_g_K": 0.267, "mean_on_site_force_constant_N_per_m": {"Sc": 118, "Rh": 146}, "rms_displacement_along_one_axis_at_298_K_Å": {"Sc": 0.078, "Rh": 0.068}, "rms_displacement_along_one_axis_at_0_K_Å": {"Sc": 0.045, "Rh": 0.035}}, "structure": {"cell": {"a": 3.896}, "sites": [["Sc", "1a", 0, 0, 0], ["Rh", "3c", 0, 0.5, 0.5]], "relaxed_in": "r²SCAN", "starting_structure": "a measured one from the Crystallography Open Database"}, "ground_state": {"method": "r²SCAN", "program": "dft", "energy_above_hull_meV_per_atom": 0, "magnetic_order": "none"}, "notes_on_the_results": {"notes": ["The zone's boundary is listed only where a wave doubles the cell. The softest mode there has 100% of its kinetic energy on Rh. Rh moves furthest.", "The spectrum has no gap wider than 6 cm⁻¹."]}, "run_times": {"this_property": ["r²SCAN single point (4 atoms, 3,456 k-points): 10 s on 4 vCPUs (AMD EPYC).", "r²SCAN single point, 8 runs: from 27 s (4 atoms, 3,456 k-points) to 1.8 min (16 atoms, 864 k-points) on 16 vCPUs (AMD EPYC), summing to 7.6 min.", "phonopy, phonon spectrum and thermal properties from given force constants (4 atoms): 1 s on 4 vCPUs (AMD EPYC).", "phonopy, phonon density of states from given force constants (4 atoms): 2 s on 4 vCPUs (AMD EPYC).", "phonopy, phonon dispersion from given force constants (4 atoms): 1 s on 4 vCPUs (AMD EPYC).", "Together these used 2.0 vCPU-hours."]}}